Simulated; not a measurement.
{"formula": "MgMnO3", "space_group": "Pnma", "property": "phonon spectrum", "method": {"name": "harmonic phonons by finite displacements in r²SCAN+U", "program": "The DFT code for the forces and phonopy 4.13 for the interpolation, with our own scripts for the force constants and sums", "known_error": "In our tests of r²SCAN on magnetic insulators, mostly with a U, the highest optical frequency at Γ, without any longitudinal shift, was typically 1% from the measured one and at worst 35% (17 crystals), and the entropy, which lacks the spins' part, up to 22% too low (4)."}, "notes": ["The force constants are from frozen waves at 8 distinct wavevectors, on a superlattice that is at least 9 Å across.", "The LO–TO splitting is from Born charges and ε∞ found by perturbation theory with PBEsol+U, on the crystal as relaxed in PBEsol+U, with a U of 3.9 eV on Mn, so the longitudinal modes and the highest frequency are less sure than the rest.", "On a superlattice under 10 Å across the displacements may be off by 5% or more, since it has few of the long waves on which they rest.", "The sums over the modes are given whether or not the crystal survives to each temperature, and leave out anharmonicity, thermal expansion and the spins' part.", "An instability between the calculated wavevectors could be missed, as could a weak one to a uniform strain.", "The Debye temperature is that of a Debye spectrum with the same mean frequency, and can lie far from the usual one, which rests on the sound waves.", "The dispersion's lines are in the reciprocal axes of the conventional cell, and run from Γ up to the wave that doubles the primitive cell. A point with * is interpolated, which is least sure for the lowest branches, and can make a real mode imaginary. At ζ = 0 the longitudinal modes have their shift for that direction. On a superlattice under 10 Å across, a low mode with * can be off by half or more, as one was in our test of HfVGe.", "Wavevectors q are in the reciprocal axes of the conventional cell.", "The remaining notes are on the crystal's structure and ground state.", "In our tests on oxides, the gap in r²SCAN with a U missed measured ones by 0.5 eV on average, and was about as often too wide as too narrow.", "r²SCAN+U can choose the wrong magnetic order, or give one to a crystal that really has none."], "caution": "The crystal's structure or ground state is in some doubt; see the notes after the results.", "structure": {"cell": {"a": 5.142, "b": 7.192, "c": 4.923}, "sites": [["Mg", "4c", 0.0652, 0.25, 0.4815], ["Mn", "4a", 0, 0, 0], ["O", "4c", 0.4469, 0.25, 0.6253], ["O", "8d", 0.194, 0.5648, 0.6882]], "relaxed_in": "r²SCAN+U (U = 1.7 eV on Mn)", "starting_structure": "a calculated one from the Materials Project"}, "values": {"has_imaginary_modes": false, "highest_frequency_cm-1": 775, "optical_frequencies_at_gamma_cm-1": [84, 129, 180, 201, 206, 217, 224, 228, 233, 249, 251, 258, 267, 269, 284, 292, 312, 316, 320, 339, 352, 356, 363, 367, 371, 377, 392, 392, 409, 426, 438, 441, 450, 469, 476, 494, 500, 505, 515, 522, 528, 535, 537, 542, 543, 554, 563, 577, 587, 594, 600, 617, 618, 637, 676, 746, 752], "frequencies_at_zone_boundary_cm-1": {"q = (0, 1/2, 0)": [106, 106, 106, 106, 175, 175, 193, 193, 198, 198, 228, 228, 250, 250, 266, 266, 291, 291, 311, 311, 318, 318, 329, 329, 345, 345, 377, 377, 399, 399, 430, 430, 438, 438, 453, 453, 468, 468, 492, 492, 514, 514, 538, 538, 541, 541, 565, 565, 568, 568, 574, 574, 602, 602, 629, 629, 695, 695, 751, 751], "q = (1/2, 0, 0)": [113, 113, 149, 149, 160, 160, 187, 187, 202, 202, 246, 246, 249, 249, 269, 269, 284, 284, 291, 291, 319, 319, 338, 338, 361, 361, 384, 384, 400, 400, 404, 404, 433, 433, 450, 450, 468, 468, 490, 490, 526, 526, 535, 535, 545, 545, 555, 555, 576, 576, 578, 578, 609, 609, 633, 633, 734, 734, 775, 775], "q = (1/2, 0, 1/2)": [115, 115, 157, 157, 172, 172, 201, 201, 209, 209, 230, 230, 250, 250, 266, 266, 280, 280, 299, 299, 305, 305, 306, 306, 325, 325, 377, 377, 414, 414, 421, 421, 429, 429, 446, 446, 482, 482, 494, 494, 496, 496, 531, 531, 543, 543, 565, 565, 567, 567, 571, 571, 586, 586, 619, 619, 722, 722, 741, 741], "q = (0, 0, 1/2)": [124, 124, 144, 144, 157, 157, 191, 191, 211, 211, 213, 213, 264, 264, 277, 277, 280, 280, 301, 301, 305, 305, 345, 345, 352, 352, 387, 387, 390, 390, 408, 408, 432, 432, 448, 448, 468, 468, 484, 484, 509, 509, 531, 531, 540, 540, 565, 565, 583, 583, 598, 598, 599, 599, 623, 623, 740, 740, 774, 774], "q = (1/2, 1/2, 0)": [145, 145, 145, 145, 182, 182, 182, 182, 204, 204, 204, 204, 268, 268, 268, 268, 299, 299, 299, 299, 331, 331, 331, 331, 370, 370, 370, 370, 410, 410, 410, 410, 439, 439, 439, 439, 482, 482, 482, 482, 525, 525, 525, 525, 550, 550, 550, 550, 582, 582, 582, 582, 622, 622, 622, 622, 756, 756, 756, 756], "q = (0, 1/2, 1/2)": [145, 145, 161, 161, 164, 164, 192, 192, 207, 207, 218, 218, 242, 242, 260, 260, 289, 289, 300, 300, 326, 326, 339, 339, 362, 362, 374, 374, 393, 393, 420, 420, 445, 445, 446, 446, 468, 468, 489, 489, 516, 516, 518, 518, 556, 556, 569, 569, 577, 577, 585, 585, 609, 609, 622, 622, 757, 757, 758, 758], "q = (1/2, 1/2, 1/2)": [162, 162, 162, 162, 181, 181, 181, 181, 230, 230, 230, 230, 235, 235, 235, 235, 282, 282, 282, 282, 307, 307, 307, 307, 373, 373, 373, 373, 420, 420, 420, 420, 454, 454, 454, 454, 469, 469, 469, 469, 522, 522, 522, 522, 552, 552, 552, 552, 576, 576, 576, 576, 600, 600, 600, 600, 735, 735, 735, 735]}, "dispersion_cm-1": {"(ζ, 0, 0)": {"ζ = 0": [0, 0, 0, 84, 129, 180, 201, 210, 217, 224, 228, 233, 249, 251, 258, 267, 269, 286, 292, 315, 316, 320, 339, 352, 358, 363, 367, 371, 377, 392, 392, 426, 438, 441, 444, 469, 475, 476, 494, 500, 505, 515, 528, 535, 537, 542, 543, 554, 563, 569, 577, 587, 600, 617, 618, 637, 676, 746, 751, 752], "ζ = 1/4*": [77, 85, 125, 138, 154, 158, 187, 193, 208, 216, 223, 223, 246, 251, 257, 276, 277, 281, 300, 304, 324, 329, 337, 338, 343, 370, 381, 386, 397, 397, 403, 417, 431, 432, 441, 464, 464, 477, 484, 507, 513, 518, 524, 541, 542, 548, 555, 559, 561, 564, 576, 593, 593, 620, 621, 639, 687, 753, 762, 766], "ζ = 1/2": [113, 113, 149, 149, 160, 160, 187, 187, 202, 202, 246, 246, 249, 249, 269, 269, 284, 284, 291, 291, 319, 319, 338, 338, 361, 361, 384, 384, 400, 400, 404, 404, 433, 433, 450, 450, 468, 468, 490, 490, 526, 526, 535, 535, 545, 545, 555, 555, 576, 576, 578, 578, 609, 609, 633, 633, 734, 734, 775, 775]}, "(0, ζ, 0)": {"ζ = 0": [0, 0, 0, 129, 130, 180, 201, 206, 217, 224, 233, 244, 249, 251, 258, 267, 269, 284, 292, 312, 320, 339, 352, 356, 363, 367, 368, 371, 377, 392, 408, 409, 426, 438, 441, 450, 469, 494, 500, 505, 515, 521, 522, 528, 535, 537, 542, 543, 563, 577, 587, 594, 600, 617, 618, 637, 663, 676, 746, 752], "ζ = 1/4*": [56, 57, 106, 131, 131, 181, 184, 191, 215, 223, 233, 241, 241, 257, 267, 272, 276, 293, 295, 306, 307, 331, 340, 350, 354, 356, 369, 378, 386, 406, 415, 421, 433, 438, 444, 449, 476, 476, 490, 507, 518, 518, 519, 533, 541, 542, 547, 551, 560, 577, 586, 591, 592, 612, 623, 635, 677, 689, 749, 751], "ζ = 1/2": [106, 106, 106, 106, 175, 175, 193, 193, 198, 198, 228, 228, 250, 250, 266, 266, 291, 291, 311, 311, 318, 318, 329, 329, 345, 345, 377, 377, 399, 399, 430, 430, 438, 438, 453, 453, 468, 468, 492, 492, 514, 514, 538, 538, 541, 541, 565, 565, 568, 568, 574, 574, 602, 602, 629, 629, 695, 695, 751, 751]}, "(0, 0, ζ)": {"ζ = 0": [0, 0, 0, 84, 129, 180, 201, 206, 217, 224, 228, 234, 249, 251, 258, 269, 281, 284, 292, 312, 316, 320, 352, 356, 363, 367, 367, 371, 383, 392, 392, 409, 426, 438, 443, 450, 469, 476, 494, 505, 515, 521, 522, 534, 535, 537, 543, 554, 563, 577, 585, 587, 594, 600, 618, 637, 676, 746, 752, 752], "ζ = 1/4*": [70, 90, 107, 145, 146, 178, 193, 194, 206, 208, 213, 238, 240, 246, 251, 270, 272, 288, 304, 313, 323, 342, 344, 346, 350, 359, 378, 379, 399, 400, 402, 403, 432, 435, 438, 440, 464, 465, 494, 507, 509, 518, 520, 530, 531, 541, 547, 565, 579, 580, 589, 591, 591, 605, 618, 638, 696, 754, 762, 764], "ζ = 1/2": [124, 124, 144, 144, 157, 157, 191, 191, 211, 211, 213, 213, 264, 264, 277, 277, 280, 280, 301, 301, 305, 305, 345, 345, 352, 352, 387, 387, 390, 390, 408, 408, 432, 432, 448, 448, 468, 468, 484, 484, 509, 509, 531, 531, 540, 540, 565, 565, 583, 583, 598, 598, 599, 599, 623, 623, 740, 740, 774, 774]}}, "density_of_states": {"bin_width_cm-1": 40, "percent_of_modes": [0, 0, 1, 6, 7, 7, 7, 8, 6, 7, 8, 7, 6, 9, 10, 5, 0, 1, 5, 1]}, "mean_frequency_cm-1": 407, "mean_frequency_by_element_cm-1": {"Mg": 290, "Mn": 341, "O": 468}, "debye_temperature_of_the_mean_frequency_K": 781, "widest_gap_cm-1": 24, "branch_groups": [{"branches": 56, "range_cm-1": [0, 639], "kinetic_energy_percent": {"O": 58, "Mg": 21, "Mn": 21}}, {"branches": 4, "range_cm-1": [663, 775], "kinetic_energy_percent": {"O": 91}}], "zero_point_energy_meV_per_atom": 75.7, "vibrational_free_energy_meV_per_atom": {"50 K": 76, "100 K": 75, "200 K": 70, "298 K": 58, "600 K": -13, "1000 K": -161}, "vibrational_entropy_J_per_K_mol_atoms": {"50 K": 0.3, "100 K": 2.2, "200 K": 8.5, "298 K": 14.7, "600 K": 29.3, "1000 K": 41.3}, "isochoric_heat_capacity_J_per_K_mol_atoms": {"50 K": 1.1, "100 K": 5.1, "200 K": 13.3, "298 K": 18.0, "600 K": 22.8, "1000 K": 24.1}, "isochoric_specific_heat_at_298_K_J_per_g_K": 0.707, "mean_on_site_force_constant_N_per_m": {"Mg": 140, "Mn": 443, "O": 232}, "rms_displacement_along_one_axis_at_298_K_Å": {"Mg": 0.08, "Mn": 0.05, "O": 0.07}, "rms_displacement_along_one_axis_at_0_K_Å": {"Mg": 0.053, "Mn": 0.033, "O": 0.053}, "rms_displacement_by_axis_at_298_K_Å": {"Mg": {"a": 0.069, "b": 0.094, "c": 0.074}, "Mn": {"a": 0.049, "b": 0.051, "c": 0.05}, "O": {"a": 0.069, "b": 0.074, "c": 0.068}}}, "ground_state": {"method": "r²SCAN+U", "program": "dft", "energy_above_hull_meV_per_atom": 71, "magnetic_order": "antiferromagnetic"}, "notes_on_the_results": {"notes": ["The optical frequencies at Γ are without the shift of the longitudinal modes, which takes none above the highest.", "The zone's boundary is listed only where a wave doubles the cell. The softest mode there has 41% of its kinetic energy on Mn, 39% on O and 19% on Mg, and moves the atoms mostly along c.", "The forces are those of its calculated antiferromagnetic order at 0 K.", "The remaining notes are on the crystal's structure and ground state.", "The crystal lies 71 meV per atom above another structure of this formula, one from the Materials Project in space group R-3."]}, "run_times": {"this_property": ["r²SCAN+U single point, 81 runs (spin-polarised): from 15 s (20 atoms, 192 k-points) to 3.1 min (40 atoms, 96 k-points) on 16 vCPUs, summing to 2.1 h.", "PBEsol+U single point (20 atoms, 72 k-points, spin-polarised): 20 s on 4 vCPUs (Intel Xeon).", "PBEsol+U single point (20 atoms, 216 k-points, spin-polarised): 37 s on 16 vCPUs (Intel Xeon).", "PBEsol+U relaxation (20 atoms, 72 k-points, spin-polarised, 5 steps): 22 s on 16 vCPUs (Intel Xeon).", "PBEsol+U single point with band energies, 4 runs (20 atoms, 216 k-points, spin-polarised): from 18 s (bands at 30 k-points) to 45 s (bands at 20 k-points) on 16 vCPUs (Intel Xeon), summing to 2.0 min.", "PBEsol+U DFPT permittivity and Born charges with their ground state (20 atoms, 144 k-points, further k-points of its own for the field's response, spin-polarised): 1.7 min on 16 vCPUs (Intel Xeon).", "phonopy, phonon spectrum and thermal properties from given force constants (20 atoms): 4 s on 4 vCPUs (AMD EPYC).", "phonopy, phonon density of states from given force constants (20 atoms): 2 s on 4 vCPUs (AMD EPYC).", "phonopy, phonon dispersion from given force constants (20 atoms): 2 s on 4 vCPUs (AMD EPYC).", "Together these used 35 vCPU-hours."]}}